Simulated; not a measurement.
{"formula": "KMnPuTe3", "space_group": "P2_1/m", "property": "effective masses", "method": {"name": "r²SCAN+rVV10 without spin–orbit coupling or phonons, as the bare bands' conductivity masses, averaged over each edge's carriers at 300 K", "program": "The DFT code and BoltzTraP2 26.3.1", "known_error": "We have no test on magnets or on bands as narrow as its electrons', whose masses depend strongly on the functional, and whose real carriers often hop as small polarons."}, "notes": ["A carrier's mass is the harmonic mean over directions.", "The distance to the next band is the least at one k-point, among the states within 0.1 eV of the edge.", "A density-of-states mass is that of one band with both spins which would hold as many carriers.", "The moments are held in their order, which a real crystal may have lost at 300 K. Another order, even of nearly the same energy, can halve or double a heavy mass.", "Values are capped at 50 mₑ. A heavier mass is only rough, and the interpolation's noise can make it far too light.", "In reality an actinide's 5f bands are much changed by spin–orbit coupling and by correlation, which are left out, so the figures for any edge that is made of them are only a rough guide.", "Coordinates of k are in the reciprocal axes of the conventional cell.", "The remaining notes are on the crystal's structure and ground state.", "A partly filled 5f shell has several states in r²SCAN, and a calculation can end in one that is up to 0.1 eV per atom above the lowest, with another gap and another ranking of the magnetic orders.", "The ground state's two gaps alone don't show whether spin–orbit coupling has inverted the bands.", "With moments on an open 5f shell, the gap in r²SCAN+rVV10 was typically one to two thirds of HSE06's in our tests, both without spin–orbit coupling, which may narrow them.", "With spin–orbit coupling a gap in r²SCAN+rVV10 is usually too narrow, unless the bands are inverted, so it needn't be nearer the real one than the gap without.", "r²SCAN+rVV10 can choose the wrong magnetic order, or give one to a crystal that really has none."], "caution": "Some of these results are doubtful; see the notes after them.", "values": {"electron_mass_mₑ": 13, "electron_masses_by_direction_mₑ": {"along b": 4.5, "normal to the bc plane": "over 50", "along c": "over 50"}, "electron_density_of_states_mass_mₑ": 6.9, "effective_density_of_conduction_states_at_300_K_per_cm3": 4.5e+20, "conduction_bottom_at": "zone-boundary point k = (0.5, 0.5, −0.5)", "distance_to_the_next_conduction_band_of_its_spin_eV": 0.05, "distance_to_the_conduction_bottom_of_the_other_spin_eV": 0.69, "hole_mass_mₑ": 1.9, "hole_masses_by_direction_mₑ": {"along b": 0.64, "at 2° from [101]": "over 50", "at 6° from [10−1]": "over 50"}, "hole_density_of_states_mass_mₑ": 4.0, "effective_density_of_valence_states_at_300_K_per_cm3": 2e+20, "valence_top_at": "zone-boundary point k = (0.5, 0, −0.5)", "distance_to_the_next_valence_band_of_its_spin_eV": 0.03, "distance_to_the_valence_top_of_the_other_spin_eV": 0.43}, "structure": {"cell": {"a": 9.53, "b": 4.498, "c": 10.235, "beta": 105.26}, "sites": [["K", "2e", 0.2004, 0.25, 0.2341], ["Mn", "2e", 0.0792, 0.25, 0.5988], ["Pu", "2e", 0.6724, 0.25, 0.1431], ["Te", "2e", 0.1003, 0.25, 0.8651], ["Te", "2e", 0.5445, 0.25, 0.83], ["Te", "2e", 0.7894, 0.25, 0.4727]], "relaxed_in": "r²SCAN+rVV10", "starting_structure": "a calculated one from the Alexandria database"}, "ground_state": {"method": "r²SCAN+rVV10", "program": "dft", "energy_above_hull_meV_per_atom": 10, "magnetic_order": "ferrimagnetic"}, "notes_on_the_results": {"notes": ["Spin–orbit coupling, which is left out, takes much of r²SCAN+rVV10's gap, so the real masses may be far from these, and even several times lighter.", "Electrons, whose edge lies at the zone-boundary point k = (0.5, 0.5, −0.5): 4.51 mₑ along b, 130 normal to the bc plane and 390 along c, with a harmonic mean of 12.9. Their density-of-states mass, that of one band with both spins which would hold as many carriers as all their valleys do, is 6.85 mₑ. At the edge's own wavevector, the next band of its spin lies 0.10 eV higher. Among the states within 0.1 eV of the edge, that vertical distance falls to about 0.05 eV. The other spin's edge lies about 0.69 eV higher.", "Holes, whose edge lies at the zone-boundary point k = (0.5, 0, −0.5): 0.64 mₑ along b, 130 at 2° from [101] and 400 at 6° from [10−1], with a harmonic mean of 1.90. Their density-of-states mass, that of one band with both spins which would hold as many carriers as all their valleys do, is 3.97 mₑ. At the edge's own wavevector, the next band of its spin lies 0.07 eV lower. Among the states within 0.1 eV of the edge, that vertical distance falls to about 0.03 eV. The other spin's edge lies about 0.43 eV lower.", "HSE06 puts the conduction bottom at zone-boundary point k = (0, 0.5, 0), so the electrons' masses may differ from these.", "HSE06 puts the valence top at zone-boundary point k = (0, 0, 0.5), so the holes' masses may differ from these.", "The gap of these bands, 0.64 eV, is well under HSE06's, 1.84, so their edges may be other states than the real ones, or have other shapes.", "The remaining notes are on the crystal's structure and ground state.", "The ground state's moments on plutonium are the spins alone, without the orbital moments that spin–orbit coupling brings. The real moments on plutonium, and their order, may be quite different, or they may vanish.", "In its magnetic order, a distortion shifts atoms by up to 0.02 Å, which is averaged out in the structure that is given."]}, "run_times": {"this_property": ["r²SCAN+rVV10 single point with band energies, 7 runs (12 atoms, 80 k-points, spin-polarised): from 2.1 min (bands at 1 k-point) to 4.6 min (bands at 320 k-points) on 16 vCPUs (AMD EPYC), summing to 24 min.", "BoltzTraP2, band interpolation and Boltzmann transport (12 atoms, 13 bands, 783 irreducible k-points): 27 s on 4 vCPUs (Intel Xeon).", "Together these used 6.4 vCPU-hours."]}}